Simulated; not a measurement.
{"title": "H₂O breaking the Si–Si dimer bond of (*Si)₂(*SiF)SiF, on Si(100)-(2×1), with one F on each dimer atom", "sort": "cleavage of a dimer bond", "process": "chemical etching, by neutral molecules or atoms in a vacuum, with no ions, light or solvent", "equation": "(*Si)₂(*SiF)SiF + H₂O(g) → (*Si)₂SiF(OH) + *SiHF", "notation": "A star marks an atom that is bound to the rest of the solid, a dot a dangling bond, and (g) one molecule or atom in the gas.", "surface": "Si(100)-(2×1), with one F on each dimer atom.", "molecules": ["H₂O, water"], "series": [{"series": "A molecule breaks one of a surface atom's bonds (the proton's relay: none; the surface: Si(100)-(2×1), with one F on each dimer atom; the site: 1; the bond: to *SiF (a dimer bond); the atom's end groups: F; the atom's bonds to the solid: 3)", "what_changes": "the etchant", "here": "H₂O"}, {"series": "A molecule breaks one of a surface atom's bonds (the etchant: H₂O; the proton's relay: none; the atom's end groups: F; the atom's bonds to the solid: 3; the kind of bond: one to the solid)", "what_changes": "the surface and its site, and where an atom has unlike bonds the one that breaks", "here": "Si(100)-(2×1), with one F on each dimer atom; site 1; (*Si)₂(*SiF)SiF; bond to *SiF (a dimer bond)"}, {"series": "A molecule breaks one of a surface atom's bonds (the etchant: H₂O; the proton's relay: none; the surface: Si(100)-(2×1), with one F on each dimer atom; the site: 1; the atom's end groups at first: F; the kind of bond: one to the solid; the earlier steps' gas: F₂)", "what_changes": "the number of earlier steps on that atom", "here": "0, (*Si)₂(*SiF)SiF, bond to *SiF (a dimer bond)"}, {"series": "A molecule breaks one of a surface atom's bonds (the etchant: H₂O; the proton's relay: none; the surface: Si(100)-(2×1), with one X on each dimer atom; the site: 1; the bond: to *SiX (a dimer bond); the atom's end groups: X; the atom's bonds to the solid: 3)", "what_changes": "the halogen X", "here": "F"}], "method": {"slab": "The slab was cut from the bulk crystal, with 7 atomic layers and an H-capped back. The lowest 2 layers and their H are held. For this record DFT relaxed all but the 32 held atoms of the slab's 80 (Si₅₆H₁₆F₈), in a periodic cell of 10.87 by 10.87 Å at 90° (1.18 nm²) that is 25 Å high. The cell's sides and the held atoms' places were set beforehand, with our DFT code, another plane-wave PAW code.", "dft": "Plane-wave PAW DFT in VASP 6.6.1, with a cutoff of 500 eV, a 2×2 mesh of k-points shifted from Γ by 0.5 and 0.5 of a step, Gaussian smearing of 0.01 eV and a dipole correction. Each gas is one molecule in a box, at the same cutoff. The PAW datasets are VASP's F_GW_new, H_GW, O_GW_new and Si, whose projectors are applied in real space on slabs. Structures were converged on r²SCAN+rVV10's own forces, to 0.03 eV/Å unless a doubt says otherwise, by our optimiser, in which a learned potential only chooses the next point. Each energy is then a single point from a fresh start, with its total moment held at a whole number. Where a closed shell on a slab had orbitals that polarise easily, or a narrow gap, a start with opposed moments was tried too, and a triplet if that won, if the gap was narrow or, in r²SCAN+rVV10, if one atom had filled and empty levels close together. A molecule with a small gap was tried at other total moments. Other methods began from r²SCAN+rVV10's moments, and on a slab kept an open shell's total. The lowest state is given, and that search can miss a lower one. The values in HSE06-D3(BJ), rev-vdW-DF2 and RPBE are such single points on r²SCAN+rVV10's structures, and not those methods' own minima or saddles. RPBE has no dispersion term, so can put a state that dispersion binds, as it does a large adsorbed molecule, far too high. Short launches in RPBE start each run, seed its spins, and print the charges of r²SCAN+rVV10's orbitals, which they then hold still. Their energies and forces, of which VASP can warn, aren't used. HSE06's exact exchange is on VASP's coarser grid (PRECFOCK = Fast), which by an estimate puts about 1% of such cases off by 0.02 to 0.05 eV, or over 10% of a small value.", "search": "Paths were searched with the potential PET-MAD (PET-MAD-S 1.6, learned from r²SCAN without spin), with D3(BJ) added. From 1 choice of reacting atoms it relaxed 112 poses with the bonds half made, tried to climb from 16 of them to saddles, and drove the bonds from 10 other starts, and found 20 paths, repeats included. 2 of the lowest paths were then tried in DFT. The record gives one that runs downhill from the gas if there is one, and otherwise the lowest, preferring those without side reactions. Each saddle has a negative curvature in DFT, and was followed down on both sides. A lower path, or another reaction altogether, may exist. Any barrier between the gas and the path's start wasn't searched for in DFT. Beside those counts, a second search from 39 new starts, with another learned potential, offered DFT one further path. The lowest product was also sought by a second search, from new starts. DFT also relaxed an adsorbed form that an earlier search had met on this surface, for this step or another. That gave the adsorbed complex.", "clusters": "A value “on a cluster” is the slab's in HSE06-D3(BJ), plus the named method's less HSE06-D3(BJ)'s on H14F2OSi9, which is cut from each structure around the reacting atoms, with H on its 12 cut bonds. A gas is its own cluster. Those runs are PySCF's, all-electron and scalar-relativistic (X2C), with density fitting and no counterpoise correction. The functionals are in x2c-TZVPPall with added diffuse functions, and the VV10 and rVV10 terms are evaluated on densities that were converged without them. Whatever the cluster leaves out, such as most of a molecule's binding by dispersion, stays the hybrid's. As a test of the cut, the change from r²SCAN+rVV10 to HSE06-D3(BJ) in the barrier differs by 0.03 eV between cluster and slab, or 3% of that value. In six steps of deposition, ωB97M-V's values on a cluster lay a mean 0.07 eV (6%) from its values on the whole slab in our DFT code, mostly binding more, and 0.19 eV (25%) for one adsorption.", "zero_point_terms": "They are harmonic, from the vibrations of 11 atoms at and around the reacting bonds, with all the others held. DFT's are from central differences of 0.03 Å, which soften the turning of an X–H, so that a free H₂'s or HF's reads up to about 200i cm⁻¹. "}, "known_errors": ["Where 17 saddles from the same search were set against experiments, mostly for small molecules on silicon and metals, r²SCAN+rVV10's energy from the gas was off by 0.38 eV on average (70% of their mean size), and too low in 16. Against seven measured activation energies of eliminations from silanes, halodisilanes and germanes in the gas, r²SCAN+rVV10 with zero-point terms was off by 0.18 eV on average (8%), and missed our mark on the changes between like reactions (0.28 eV off, or about 100% of their mean size). On those molecules ωB97M-V (7%) and CCSD(T) (5%) met our marks. The highest step of one atom's removal didn't predict the measured activation energies of eight whole etches of Si and SiO₂, and missed our mark. Three of those, all by halogens or their atoms, had a stage for which no path to a stable product was found, and the other five were off by 0.8 eV on average (about 80%). These checks, and any counts of repeated searches, are from calculations in our DFT code, another code. The quickest 26 of 28 steps that were searched afresh in both codes had the same sort of outcome, though in one a search found only a part of the path. Their r²SCAN+rVV10 barriers and other energies differed by a mean 0.018 eV (under 2%), and by at most 0.05 eV but for two reaction energies (0.13 and 0.28 eV), whose searches probably found different products. The other 2 weren't compared.", "In a random 44 steps with a whole barrier, a harder search from another seed moved that by a mean 0.04 eV (3%), and lowered no highest saddle by over 0.05 eV, but in two it found only a barrier 0.3 or 0.5 eV (5 or 48%) higher. Of eight with a partial or stray path, it lowered one by 1.05 eV (75% of those barriers' mean). Of 11 with no barrier, it gave a saddle in one. ", "Energies are electronic ones, extrapolated to no smearing, with no zero-point, thermal or entropy terms and no spin–orbit coupling. They hold for this slab and coverage, and the slab's size wasn't varied for this case."], "reacting_bonds": {"mechanism_searched": "The reacting Si atom gains OH, and the Si atom from which it parts gains H.", "site_and_mechanism": "directly", "bonds_to_form": ["Si49–O81", "Si52–H82"], "bonds_to_break": ["O81–H82", "Si49–Si52"]}, "outcome": "One saddle was found on the path.", "values": [{"quantity": "barrier", "definition": "The energy of the saddle less that of the adsorbed complex. The path itself starts 0.08 eV above the latter, and no barrier between those two was calculated.", "eV": {"r²SCAN+rVV10": 1.22, "HSE06-D3(BJ)": 1.2, "rev-vdW-DF2": 1.15, "RPBE": 1.23, "ωB97M-V on a cluster": 1.22}, "agreement": "The slab's 3 methods with dispersion span 0.07 eV, or 6% of r²SCAN+rVV10's value.", "zero_point_term_to_add_eV": {"r²SCAN+rVV10": -0.04}}, {"quantity": "saddle's energy from the gas", "definition": "The energy of the saddle less that of the reactants apart. It's negative where the saddle lies below the gas's level.", "eV": {"r²SCAN+rVV10": 0.62, "HSE06-D3(BJ)": 0.68, "rev-vdW-DF2": 0.6, "RPBE": 1.16, "ωB97M-V on a cluster": 0.68}, "agreement": "The slab's 3 methods with dispersion agree on the sign, and span 0.08 eV, or 13% of r²SCAN+rVV10's value. RPBE, without dispersion, has the same sign as r²SCAN+rVV10.", "zero_point_term_to_add_eV": {"r²SCAN+rVV10": 0.04}}, {"quantity": "reverse barrier", "definition": "The energy of the saddle less that of the path's end.", "eV": {"r²SCAN+rVV10": 1.99, "HSE06-D3(BJ)": 1.81, "rev-vdW-DF2": 1.76, "RPBE": 1.67, "ωB97M-V on a cluster": 2.02}, "agreement": "The slab's 3 methods with dispersion span 0.23 eV, or 12% of r²SCAN+rVV10's value.", "zero_point_term_to_add_eV": {"r²SCAN+rVV10": 0.02}}, {"quantity": "adsorption energy", "definition": "The energy of the adsorbed complex less that of the reactants apart. It's negative where the gas binds, before it reacts. Only places near the reacting sites were searched.", "eV": {"r²SCAN+rVV10": -0.61, "HSE06-D3(BJ)": -0.52, "rev-vdW-DF2": -0.55, "RPBE": -0.07, "ωB97M-V on a cluster": -0.55}, "agreement": "The slab's 3 methods with dispersion agree on the sign, and span 0.09 eV, or 15% of r²SCAN+rVV10's value. RPBE, without dispersion, has the same sign as r²SCAN+rVV10.", "zero_point_term_to_add_eV": {"r²SCAN+rVV10": 0.08}}, {"quantity": "reaction energy", "definition": "The energy of the path's end less that of the reactants apart. It's negative where the step releases energy. The product is the minimum in which this path ends, and may not be the lowest.", "eV": {"r²SCAN+rVV10": -1.37, "HSE06-D3(BJ)": -1.14, "rev-vdW-DF2": -1.16, "RPBE": -0.52, "ωB97M-V on a cluster": -1.34}, "agreement": "The slab's 3 methods with dispersion agree on the sign, and span 0.23 eV, or 17% of r²SCAN+rVV10's value. RPBE, without dispersion, has the same sign as r²SCAN+rVV10.", "zero_point_term_to_add_eV": {"r²SCAN+rVV10": 0.02}}], "rate_constants": {"about": "log₁₀ of rates in s⁻¹ over one saddle at one site, by harmonic transition-state theory. Each takes its method's energies, and r²SCAN+rVV10's quantum vibrations of the atoms that the zero-point terms cover, with those under 50 cm⁻¹ raised to that. The spread is that of the methods with dispersion. It isn't the whole error, since tunnelling, other paths, anharmonic motion and the other atoms' entropy are left out. None is given where a barrier is too low for the theory, or from a molecule that the method binds by under 3kT. They haven't been checked against measurements, and aren't rates of growth or etching.", "tables": [{"of": "From the gas over the saddle. It's for a free site and an ideal gas at 1 Torr, and holds while adsorbed molecules mostly desorb again. None is given where they would mostly fill the site.", "rates": [{"celsius": 25, "log10_per_second": {"r²SCAN+rVV10": -8.5, "HSE06-D3(BJ)": -9.5, "rev-vdW-DF2": -8.1, "RPBE": -17.5, "ωB97M-V on a cluster": -9.4}, "spread_in_decades": 1.4}, {"celsius": 250, "log10_per_second": {"r²SCAN+rVV10": -3.8, "HSE06-D3(BJ)": -4.4, "rev-vdW-DF2": -3.6, "RPBE": -9.0, "ωB97M-V on a cluster": -4.4}, "spread_in_decades": 0.8}, {"celsius": 600, "log10_per_second": {"r²SCAN+rVV10": -1.3, "HSE06-D3(BJ)": -1.6, "rev-vdW-DF2": -1.1, "RPBE": -4.4, "ωB97M-V on a cluster": -1.6}, "spread_in_decades": 0.5}]}, {"of": "From the adsorbed complex over the saddle. The molecule can desorb instead, so this doesn't rank gases by how readily they react.", "rates": [{"celsius": 25, "log10_per_second": {"r²SCAN+rVV10": -7.6, "HSE06-D3(BJ)": -7.2, "rev-vdW-DF2": -6.3, "RPBE": null, "ωB97M-V on a cluster": -7.6}, "spread_in_decades": 1.3}, {"celsius": 250, "log10_per_second": {"r²SCAN+rVV10": 0.9, "HSE06-D3(BJ)": 1.1, "rev-vdW-DF2": 1.6, "RPBE": null, "ωB97M-V on a cluster": 0.9}, "spread_in_decades": 0.7}, {"celsius": 600, "log10_per_second": {"r²SCAN+rVV10": 5.4, "HSE06-D3(BJ)": 5.5, "rev-vdW-DF2": 5.8, "RPBE": null, "ωB97M-V on a cluster": 5.4}, "spread_in_decades": 0.4}]}, {"of": "Backwards from the path's end over the saddle.", "rates": [{"celsius": 25, "log10_per_second": {"r²SCAN+rVV10": -21.4, "HSE06-D3(BJ)": -18.4, "rev-vdW-DF2": -17.5, "RPBE": -16.0, "ωB97M-V on a cluster": -21.9}, "spread_in_decades": 4.4}, {"celsius": 250, "log10_per_second": {"r²SCAN+rVV10": -6.7, "HSE06-D3(BJ)": -5.0, "rev-vdW-DF2": -4.5, "RPBE": -3.6, "ωB97M-V on a cluster": -7.0}, "spread_in_decades": 2.5}, {"celsius": 600, "log10_per_second": {"r²SCAN+rVV10": 1.1, "HSE06-D3(BJ)": 2.1, "rev-vdW-DF2": 2.4, "RPBE": 2.9, "ωB97M-V on a cluster": 0.9}, "spread_in_decades": 1.5}]}]}, "notes": ["A separate search over sites and conformers found no product of this equation alone that lies more than 0.05 eV below this path's."], "states": {"about": "All of these are r²SCAN+rVV10's, unless a key names another method. An atom's number is its place in the cell, and a bonded neighbour is any atom within about 1.3 times the sum of the covalent radii, which at a saddle can be a mere contact. Energies count from the surface before the step, with any arriving gas far away. An imaginary wavenumber is from DFT's curvature along a direction that the optimiser's model gave, so its size is roughly a lower limit. Stiff vibrations are the harmonic ones above 1300 cm⁻¹, of the atoms around the reacting bonds alone. A slab's gap and edges are those of the whole thin slab at its k-points, surface states and underside included, so they aren't the material's own. Those points omit Γ, so they can overstate even the slab's gap, and serve only to compare states. Where a molecule has no bound empty level, its LUMO is a state of its box. The dipole is the whole cell's, and is positive where its positive end is on top. Bader's charges are left out where their basins were doubtful, and on a slab with covalent bonds between like atoms, where their signs can mislead. Hirshfeld's are on another scale, and are usually several times smaller. ", "in_order": [{"state": "the surface before the step", "is": "a minimum", "lengths_Å": {"Si49–Si52": 2.42}, "bonded_neighbours_Å": {"Si49": "F73 1.60, Si41 2.35, Si48 2.35, Si52 2.42", "Si52": "F76 1.60, Si44 2.35, Si43 2.35, Si49 2.42"}, "hirshfeld_charges_e": {"Si49": 0.19, "Si52": 0.19}, "gap_eV": {"r²SCAN+rVV10": 1.43, "HSE06-D3(BJ)": 1.88}, "band_edges_from_the_vacuum_eV": {"r²SCAN+rVV10": {"highest_filled": -6.77, "lowest_empty": -5.34}, "HSE06-D3(BJ)": {"highest_filled": -7.12, "lowest_empty": -5.24}}, "dipole_e_Å": -1.02}, {"state": "the arriving gas", "is": "a molecule of H₂O", "lengths_Å": {"O81–H82": 0.96}, "stiff_vibrations_per_cm": [1629, 3778, 3882], "bonded_neighbours_Å": {"O81": "H82 0.96, H83 0.96", "H82": "O81 0.96"}, "hirshfeld_charges_e": {"O81": -0.31, "H82": 0.15}, "homo_lumo_gap_eV": {"r²SCAN+rVV10": 7.19, "HSE06-D3(BJ)": 7.95}}, {"state": "the adsorbed complex", "is": "a minimum off the path, the lowest that was found with the gas whole, which may lie at another site", "energy_eV": -0.61, "lengths_Å": {"O81–H82": 0.97, "H83–F75": 2.09, "H82–F73": 2.11}, "stiff_vibrations_per_cm": [1623, 3708, 3797], "bonded_neighbours_Å": {"F73": "Si49 1.62", "F75": "Si51 1.62", "O81": "H82 0.97, H83 0.97", "H82": "O81 0.97", "H83": "O81 0.97"}, "hirshfeld_charges_e": {"F73": -0.17, "F75": -0.17, "O81": -0.26, "H82": 0.14, "H83": 0.14}, "gap_eV": {"r²SCAN+rVV10": 1.43, "HSE06-D3(BJ)": 1.88}, "dipole_e_Å": -0.74}, {"state": "the path's start", "is": "a minimum", "energy_eV": -0.53, "lengths_Å": {"Si49–O81": 3.02, "Si52–H82": 3.06, "O81–H82": 0.96, "Si49–Si52": 2.42}}, {"state": "the saddle", "is": "a saddle", "energy_eV": 0.62, "lengths_Å": {"Si49–O81": 1.83, "Si52–H82": 2.26, "O81–H82": 1.01, "Si49–Si52": 3.22}, "angles_deg": {"H82–O81–Si49": 100, "Si52–Si49–O81": 70, "O81–H82–Si52": 143, "Si49–Si52–H82": 44}, "imaginary_wavenumber_per_cm": 220, "stiff_vibrations_per_cm": [1366, 2831, 3613], "bonded_neighbours_Å": {"Si49": "F73 1.63, O81 1.83, Si48 2.33, Si41 2.33", "Si52": "F76 1.63, Si43 2.36, Si44 2.36", "O81": "H83 0.98, H82 1.01, Si49 1.83", "H82": "O81 1.01"}, "hirshfeld_charges_e": {"Si49": 0.27, "Si52": 0.1, "O81": -0.12, "H82": 0.13}, "gap_eV": {"r²SCAN+rVV10": 1.41, "HSE06-D3(BJ)": 1.84}, "dipole_e_Å": -0.45}, {"state": "the path's end", "is": "a minimum", "energy_eV": -1.37, "lengths_Å": {"Si49–O81": 1.63, "Si52–H82": 1.47, "O81–H82": 2.45, "Si49–Si52": 4.15}, "stiff_vibrations_per_cm": [2267, 3791], "bonded_neighbours_Å": {"Si49": "F73 1.61, O81 1.63, Si41 2.34, Si48 2.35", "Si52": "H82 1.47, F76 1.62, Si44 2.35, Si43 2.35", "O81": "H83 0.96, Si49 1.63", "H82": "Si52 1.47"}, "hirshfeld_charges_e": {"Si49": 0.32, "Si52": 0.25, "O81": -0.27, "H82": -0.06}, "gap_eV": {"r²SCAN+rVV10": 1.46, "HSE06-D3(BJ)": 1.92}, "dipole_e_Å": -0.68}]}, "structures": {"about": "Positions in Å of the reacting groups and the atoms that hold them, with the vacuum along +z. The minima and saddles are r²SCAN+rVV10's. The slab is periodic in its plane, so two bonded atoms may be printed a cell apart.", "the path's start": "Si41 4.14 6.73 13.75; Si43 4.02 1.41 13.71; Si44 6.73 4.14 13.75; Si48 1.41 4.02 13.71; Si49 3.20 4.93 14.95; Si52 4.91 3.21 14.93; F73 2.66 5.32 16.41; F76 5.32 2.74 16.42; O81 5.44 5.44 16.91; H82 5.70 4.71 17.48; H83 5.10 6.14 17.48", "the saddle": "Si41 4.17 6.77 13.71; Si43 4.06 1.43 13.73; Si44 6.71 4.10 13.74; Si48 1.39 3.99 13.66; Si49 2.71 5.43 14.94; Si52 4.98 3.15 15.04; F73 1.60 6.50 15.47; F76 5.70 2.45 16.33; O81 3.04 4.97 16.68; H82 3.63 4.16 16.54; H83 2.27 4.83 17.27", "the path's end": "Si41 4.14 6.78 13.71; Si43 4.03 1.40 13.72; Si44 6.76 4.13 13.73; Si48 1.38 4.02 13.69; Si49 2.63 5.53 14.99; Si52 5.56 2.59 15.05; F73 1.52 6.58 15.51; F76 6.67 1.48 15.44; O81 3.40 4.90 16.28; H82 5.05 3.10 16.33; H83 2.90 4.43 16.96"}, "run_times": ["search for the step's paths with the learned potential PET-MAD and D3(BJ) (83 atoms): 2,665 s on 16 vCPUs (AMD EPYC).", "starts for a second search with the learned potential PET-MAD and D3(BJ) (83 atoms): 259 s on 8 vCPUs (AMD EPYC).", "searches for saddles and their ends with a learned potential, and not DFT (83 atoms): 98 s on one shared H100.", "single points on a second search's paths with the learned potential PET-MAD and D3(BJ) (83 atoms): 26 s on 4 vCPUs (AMD EPYC).", "search for the lowest product with the learned potential PET-MAD and D3(BJ) (83 atoms): 186 s on 16 vCPUs (Intel Xeon).", "first guesses at the step's saddles with the learned potential PET-MAD and D3(BJ) (83 atoms): 380 s on 16 vCPUs (AMD EPYC).", "relaxations with a learned potential, and not DFT (83 atoms): 32 s on one shared H100.", "checks of the proposed structures with the learned potential PET-MAD and D3(BJ) (83 atoms): 22 s on 8 vCPUs (AMD EPYC).", "single points of a molecule or a capped cluster in HSE06-D3(BJ), ωB97M-V, r²SCAN+rVV10, in a triple-zeta basis, in PySCF, 4 runs (23 to 26 atoms): 269 to 746 s each on 16 vCPUs (AMD EPYC).", "single points of a molecule or a capped cluster in HSE06-D3(BJ), ωB97M-V, r²SCAN+rVV10, in a triple-zeta basis, in PySCF (3 atoms): 12 s on 8 vCPUs (AMD EPYC)."]}